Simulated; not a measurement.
{"formula": "V2O5", "space_group": "Pmmn", "property": "Bader charges", "method": {"name": "r²SCAN+rVV10, with Bader's analysis of the density", "program": "our DFT code", "known_error": "In our tests on over 100 crystals, our DFT code's and VASP's mean charges of an element differed by 0.01 e in the median, and by about 0.3 e at most, in perchlorates, where our DFT code's match a calculation with all the electrons."}, "notes": ["Sites are numbered by element in the order of the structure's list, and are given only where an element's atoms differ by 0.05 e or more.", "A Bader charge is not an oxidation state: in a salt it's usually smaller, and in an alloy it also counts how the atoms share the space.", "Our own script averages the atoms' charges, and gives any maximum of the density on a bond between two like atoms of a non-metal or metalloid to those atoms.", "The remaining notes are on the crystal's structure and ground state.", "A real form can lie above another if it is made at high pressure or temperature. DFT can also misrank two forms, as r²SCAN puts rutile above anatase, and hcp Co above bcc.", "In our tests on thirteen oxides of pentavalent V, the gap in r²SCAN was from 13% narrower than the measured one to 30% wider, and more often wider."], "caution": "The crystal's structure or ground state is in some doubt; see the notes after the results.", "structure": {"origin_choice": 2, "cell": {"a": 3.535, "b": 11.563, "c": 4.222}, "sites": [["V", "4e", 0.25, 0.1018, 0.1119], ["O", "2a", 0.25, 0.25, 1.0065], ["O", "4e", 0.25, 0.1032, 0.4853], ["O", "4e", 0.25, 0.5687, 0.9962]], "relaxed_in": "r²SCAN+rVV10", "starting_structure": "a measured one from the Crystallography Open Database"}, "values": {"mean_charges_e": {"V": 2.32, "O": -0.93}, "charges_of_unlike_sites_e": {"O1": -0.97, "O2": -0.74, "O3": -1.09}, "mean_basin_volumes_Å3": {"V": 6.8, "O": 14.2}}, "ground_state": {"method": "r²SCAN+rVV10", "program": "our DFT code", "energy_above_hull_meV_per_atom": 13, "magnetic_order": "none"}, "notes_on_the_results": {"notes": ["The remaining notes are on the crystal's structure and ground state.", "The crystal lies 13 meV per atom above another structure of this formula, one from our own calculations in space group P4/n."]}, "run_times": {"this_property": ["Our DFT code, r²SCAN+rVV10 single point with Bader charges (14 atoms, 224 k-points): 14 s on 4 vCPUs (AMD EPYC)."]}}